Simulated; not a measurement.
{"formula": "KPdZrF7", "space_group": "Pnna", "property": "effective masses", "method": {"name": "r²SCAN without spin–orbit coupling or phonons, as the bare bands' conductivity masses, averaged over each edge's carriers at 300 K", "program": "The DFT code and BoltzTraP2 26.3.1"}, "notes": ["A carrier's mass is the harmonic mean over directions.", "The distance to the next band is the least at one k-point, among the states within 0.1 eV of the edge.", "The moments are held in their order, which a real crystal may have lost at 300 K. Another order, even of nearly the same energy, can halve or double a heavy mass.", "Values are capped at 50 mₑ. A heavier mass is only rough, and the interpolation's noise can make it far too light.", "The remaining notes are on the crystal's structure and ground state.", "r²SCAN can choose the wrong magnetic order, or give one to a crystal that really has none."], "caution": "Some of these results are doubtful; see the notes after them.", "values": {"electron_mass_mₑ": 42, "electron_masses_by_direction_mₑ": {"along c": 17, "along b": "over 50", "along a": "over 50"}, "electron_density_of_states_mass_mₑ": 14, "effective_density_of_conduction_states_at_300_K_per_cm3": 1.3e+21, "distance_to_the_next_conduction_band_of_its_spin_eV": 0.0, "hole_mass_mₑ": 16, "hole_masses_by_direction_mₑ": {"along c": 8.4, "along a": 15, "along b": "over 50"}, "hole_density_of_states_mass_mₑ": 13, "effective_density_of_valence_states_at_300_K_per_cm3": 1.2e+21, "distance_to_the_next_valence_band_of_its_spin_eV": 0.0}, "structure": {"cell": {"a": 11.458, "b": 7.946, "c": 6.34}, "sites": [["K", "4c", 0.25, 0, 0.228], ["Pd", "4d", 0.5983, 0.25, 0.25], ["Zr", "4d", 0.9069, 0.25, 0.25], ["F", "4d", 0.0814, 0.25, 0.25], ["F", "8e", 0.0467, 0.6729, 0.0534], ["F", "8e", 0.1064, 0.511, 0.6374], ["F", "8e", 0.2459, 0.7024, 0.9344]], "relaxed_in": "r²SCAN", "starting_structure": "a calculated one from the Materials Project"}, "ground_state": {"method": "r²SCAN", "program": "dft", "energy_above_hull_meV_per_atom": 20, "magnetic_order": "antiferromagnetic"}, "notes_on_the_results": {"notes": ["Electrons: 16.8 mₑ along c, 130 along b and 260 along a, with a harmonic mean of 42.2. Their density-of-states mass, with all bands and valleys, is 14.1 mₑ. At the edge's own wavevector, the next band of its spin lies 0.02 eV higher. Among the states within 0.1 eV of the edge, that vertical distance falls to zero.", "Holes: 8.37 mₑ along c, 15.0 along a and 2000 along b, with a harmonic mean of 16.1. Their density-of-states mass, with all bands and valleys, is 13.1 mₑ. At the edge's own wavevector, the next band of its spin lies 0.01 eV lower. Among the states within 0.1 eV of the edge, that vertical distance falls to zero.", "The gap of these bands, 2.25 eV, is well under HSE06's, 4.05, so their edges may be other states than the real ones, or have other shapes.", "The magnetic cell is twice as large as the crystal's primitive cell. That folds the bands, so the next band can be the same one, brought from another wavevector.", "The remaining notes are on the crystal's structure and ground state.", "Without a U, the gap in r²SCAN of a compound with moments on an open d shell can be several times too narrow."], "on_the_method": {"known_error": "We have no test on magnets or on bands as narrow as its electrons' and holes', whose masses depend strongly on the functional, and whose real carriers often hop as small polarons."}}, "run_times": {"this_property": ["r²SCAN single point with band energies, 9 runs (80 atoms, 36 k-points, spin-polarised): from 70 s (bands at 1 k-point) to 6.3 min (bands at 104 k-points) on 16 vCPUs, summing to 38 min.", "BoltzTraP2, band interpolation and Boltzmann transport (80 atoms, 48 bands, 83 irreducible k-points): 8 s on 4 vCPUs (AMD EPYC).", "Together these used 10 vCPU-hours."]}}